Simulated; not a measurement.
{"material": "amorphous Hf₀.₈La₀.₂O₁.₉ on GaN", "family": "amorphous insulators on GaN and silicon carbide", "design": {"channel": "GaN", "host": "Hf", "guest": "La", "share": 0.2, "nitrogen": 0}, "what": "one periodic stack of amorphous Hf₀.₈La₀.₂O₁.₉ and GaN(0001), with two interfaces", "formula": "Ga120Hf32La8H18N120O85", "method": "Quenched from the melt with the learned potential PET-MAD, and partly relaxed in r²SCAN with the channel's inner planes held. The barriers use this stack's line-up, HSE06 edges for the channel, and dielectric-dependent PBE0 edges for the vibrating glass. The channel is two mirrored halves, whose backs are capped with hydrogen and face each other across a gap.", "check_against_measurements": {"summary": "Barriers for holes were compared with 18 photoemission values from three groups, mostly of simple oxides on GaN. A change of insulator within one group's values was 0.63 eV off, against 1.03 eV for predicting no change, but among the metal oxides alone it was hardly better than predicting no change. Barriers for electrons failed the same check (1.6 eV off, no better than no change), and oxynitrides, the interface's own dipole and the other properties are unchecked.", "properties": {"barrier for holes": {"bar": "missed, with an error in a change of 0.63 eV, where 0.5 was allowed and predicting no change gives 1.03", "least_change_taken_as_resolved": "0.65 eV"}}, "failed": {"barrier for electrons": "an error in a change of 1.63 eV, against a bar of 0.50 and 1.60 for predicting no change"}}, "known_limit": "Against 12 measured cases on GaN and SiC, ten of this method's conduction edges were within about 0.8 eV, as often high as low. MgO's was about 3 eV too low, and that of an oxide of Al and Ti 1.5 eV too high. So a change in the barrier for electrons between insulators was no better than predicting none.", "caveats": ["By our own rule, a cell is partly crystallised if its cations' strongest Bragg peak is over half a perfect crystal's. Glassy ones have 0.15 to 0.4 of it, and some lie between.", "The hybrid's gaps of these glasses can miss those of real films by about 2 eV either way. Silica's is 9.9 eV against a measured 8.9 (Afanas'ev and Stesmans, 2000), and MgO's barriers on GaN are 2.3 eV for holes and 0.1 for electrons, against a measured 1.2 and 2.8 (Supardan and colleagues, 2019)."], "against_photoemission": "This very pair wasn't compared. In the check's HfO₂ on GaN, the barrier for holes is 0.31 eV above the median of 2 series of measurements (whose values span 1.3 eV). This design may miss by another amount.", "quench_ps": 13.8, "partly_crystallised": false, "strongest_bragg_peak_of_the_cations": 0.2, "barriers_ev": {"electrons": 2.041, "holes": 1.02}, "r2scan_gap_at_one_k_point_ev": 2.208, "largest_force_left_ev_angstrom": 0.049, "structure_from_learned_potential": {"lattice_angstrom": [[9.567, 5.524, 0.0], [-9.567, 5.524, 0.0], [0.0, 0.0, 47.66]], "sites_fractional": [["Ga", 0.0023, 0.5006, 0.5911], ["Ga", 0.167, 0.8318, 0.5903], ["Ga", 0.0002, 0.9984, 0.5896], ["Ga", 0.1721, 0.3393, 0.5878], ["Ga", 0.3368, 0.671, 0.5888], ["Ga", 0.335, 0.1687, 0.5822], ["Ga", 0.5013, 0.5067, 0.5858], ["Ga", 0.6713, 0.8362, 0.5891], ["Ga", 0.5038, 0.0053, 0.5898], ["Ga", 0.6671, 0.3361, 0.5872], ["Ga", 0.8353, 0.6666, 0.5878], ["Ga", 0.8341, 0.1712, 0.5884], ["N", 0.1677, 0.6667, 0.5761], ["N", 0.3346, 0.0007, 0.5759], ["N", 0.167, 0.1679, 0.5758], ["N", 0.3344, 0.5046, 0.5739], ["N", 0.5043, 0.8389, 0.5758], ["N", 0.4999, 0.3367, 0.574], ["N", 0.6708, 0.6713, 0.5742], ["N", 0.8362, 0.0046, 0.5757], ["N", 0.6668, 0.1692, 0.5748], ["N", 0.8369, 0.5001, 0.5753], ["N", 0.0033, 0.8336, 0.5753], ["N", 0.0032, 0.3359, 0.5753], ["Ga", 0.1663, 0.666, 0.5349], ["Ga", 0.3334, 0.9979, 0.5339], ["Ga", 0.1648, 0.1666, 0.5337], ["Ga", 0.333, 0.501, 0.5335], ["Ga", 0.5009, 0.834, 0.5347], ["Ga", 0.5014, 0.3348, 0.5329], ["Ga", 0.668, 0.6683, 0.5337], ["Ga", 0.8334, 0.0006, 0.5346], ["Ga", 0.6666, 0.1664, 0.5341], ["Ga", 0.8349, 0.5004, 0.5344], ["Ga", 0.0008, 0.8333, 0.5345], ["Ga", 1.0, 0.3342, 0.5345], ["N", 0.0, 0.5, 0.5208], ["N", 0.1667, 0.8333, 0.5208], ["N", 0.0, 0.0, 0.5208], ["N", 0.1667, 0.3333, 0.5208], ["N", 0.3333, 0.6667, 0.5208], ["N", 0.3333, 0.1667, 0.5208], ["N", 0.5, 0.5, 0.5208], ["N", 0.6667, 0.8333, 0.5208], ["N", 0.5, 0.0, 0.5208], ["N", 0.6667, 0.3333, 0.5208], ["N", 0.8333, 0.6667, 0.5208], ["N", 0.8333, 0.1667, 0.5208], ["Ga", 0.0, 0.5, 0.4797], ["Ga", 0.1667, 0.8333, 0.4797], ["Ga", 0.0, 0.0, 0.4797], ["Ga", 0.1667, 0.3333, 0.4797], ["Ga", 0.3333, 0.6667, 0.4797], ["Ga", 0.3333, 0.1667, 0.4797], ["Ga", 0.5, 0.5, 0.4797], ["Ga", 0.6667, 0.8333, 0.4797], ["Ga", 0.5, 0.0, 0.4797], ["Ga", 0.6667, 0.3333, 0.4797], ["Ga", 0.8333, 0.6667, 0.4797], ["Ga", 0.8333, 0.1667, 0.4797], ["N", 0.1667, 0.6667, 0.4663], ["N", 0.3333, 1.0, 0.4663], ["N", 0.1667, 0.1667, 0.4663], ["N", 0.3333, 0.5, 0.4663], ["N", 0.5, 0.8333, 0.4663], ["N", 0.5, 0.3333, 0.4663], ["N", 0.6667, 0.6667, 0.4663], ["N", 0.8333, 1.0, 0.4663], ["N", 0.6667, 0.1667, 0.4663], ["N", 0.8333, 0.5, 0.4663], ["N", 0.0, 0.8333, 0.4663], ["N", 1.0, 0.3333, 0.4663], ["Ga", 0.1667, 0.6667, 0.4252], ["Ga", 0.3333, 1.0, 0.4252], ["Ga", 0.1667, 0.1667, 0.4252], ["Ga", 0.3333, 0.5, 0.4252], ["Ga", 0.5, 0.8333, 0.4252], ["Ga", 0.5, 0.3333, 0.4252], ["Ga", 0.6667, 0.6667, 0.4252], ["Ga", 0.8333, 1.0, 0.4252], ["Ga", 0.6667, 0.1667, 0.4252], ["Ga", 0.8333, 0.5, 0.4252], ["Ga", 0.0, 0.8333, 0.4252], ["Ga", 1.0, 0.3333, 0.4252], ["N", 0.0, 0.5, 0.4118], ["N", 0.1667, 0.8333, 0.4118], ["N", 0.0, 0.0, 0.4118], ["N", 0.1667, 0.3333, 0.4118], ["N", 0.3333, 0.6667, 0.4118], ["N", 0.3333, 0.1667, 0.4118], ["N", 0.5, 0.5, 0.4118], ["N", 0.6667, 0.8333, 0.4118], ["N", 0.5, 0.0, 0.4118], ["N", 0.6667, 0.3333, 0.4118], ["N", 0.8333, 0.6667, 0.4118], ["N", 0.8333, 0.1667, 0.4118], ["Ga", 0.0, 0.5, 0.3707], ["Ga", 0.1667, 0.8333, 0.3707], ["Ga", 0.0, 0.0, 0.3707], ["Ga", 0.1667, 0.3333, 0.3707], ["Ga", 0.3333, 0.6667, 0.3707], ["Ga", 0.3333, 0.1667, 0.3707], ["Ga", 0.5, 0.5, 0.3707], ["Ga", 0.6667, 0.8333, 0.3707], ["Ga", 0.5, 0.0, 0.3707], ["Ga", 0.6667, 0.3333, 0.3707], ["Ga", 0.8333, 0.6667, 0.3707], ["Ga", 0.8333, 0.1667, 0.3707], ["N", 0.1667, 0.6667, 0.3573], ["N", 0.3333, 1.0, 0.3573], ["N", 0.1667, 0.1667, 0.3573], ["N", 0.3333, 0.5, 0.3573], ["N", 0.5, 0.8333, 0.3573], ["N", 0.5, 0.3333, 0.3573], ["N", 0.6667, 0.6667, 0.3573], ["N", 0.8333, 1.0, 0.3573], ["N", 0.6667, 0.1667, 0.3573], ["N", 0.8333, 0.5, 0.3573], ["N", 0.0, 0.8333, 0.3573], ["N", 1.0, 0.3333, 0.3573], ["H", 0.3333, 1.0, 0.3359], ["H", 0.1667, 0.1667, 0.3359], ["H", 0.3333, 0.5, 0.3359], ["H", 0.5, 0.8333, 0.3359], ["H", 0.6667, 0.6667, 0.3359], ["H", 0.6667, 0.1667, 0.3359], ["H", 0.8333, 0.5, 0.3359], ["H", 0.0, 0.8333, 0.3359], ["H", 1.0, 0.3333, 0.3359], ["Ga", 0.9958, 0.4974, 0.9977], ["Ga", 0.1587, 0.8296, 0.0013], ["Ga", 0.9927, 0.9972, 0.999], ["Ga", 0.1646, 0.326, 0.9974], ["Ga", 0.3308, 0.6658, 0.9994], ["Ga", 0.3299, 0.158, 0.0014], ["Ga", 0.4887, 0.4901, 0.0011], ["Ga", 0.6602, 0.8292, 0.0028], ["Ga", 0.4923, 0.9947, 0.0007], ["Ga", 0.6635, 0.3288, 0.0013], ["Ga", 0.8288, 0.6652, 0.0019], ["Ga", 0.8272, 0.162, 0.9981], ["N", 0.1614, 0.6622, 0.0125], ["N", 0.3267, 0.9921, 0.0147], ["N", 0.1623, 0.1612, 0.0128], ["N", 0.3259, 0.4961, 0.0129], ["N", 0.4942, 0.8302, 0.0145], ["N", 0.4958, 0.3271, 0.0142], ["N", 0.6584, 0.6588, 0.0137], ["N", 0.8277, 0.9987, 0.0138], ["N", 0.6607, 0.1611, 0.0133], ["N", 0.832, 0.4986, 0.0134], ["N", 0.9935, 0.8318, 0.014], ["N", 0.9982, 0.3306, 0.0111], ["Ga", 0.1659, 0.6656, 0.054], ["Ga", 0.3329, 0.9991, 0.0551], ["Ga", 0.1658, 0.1662, 0.054], ["Ga", 0.3318, 0.4993, 0.0541], ["Ga", 0.4988, 0.8329, 0.055], ["Ga", 0.4997, 0.3325, 0.0549], ["Ga", 0.6656, 0.6653, 0.0549], ["Ga", 0.8334, 0.0009, 0.0544], ["Ga", 0.6664, 0.1656, 0.0543], ["Ga", 0.8341, 0.4999, 0.0545], ["Ga", 0.9995, 0.834, 0.0548], ["Ga", 0.0002, 0.3331, 0.0531], ["N", 0.0, 0.5, 0.0679], ["N", 0.1667, 0.8333, 0.0679], ["N", 0.0, 0.0, 0.0679], ["N", 0.1667, 0.3333, 0.0679], ["N", 0.3333, 0.6667, 0.0679], ["N", 0.3333, 0.1667, 0.0679], ["N", 0.5, 0.5, 0.0679], ["N", 0.6667, 0.8333, 0.0679], ["N", 0.5, 0.0, 0.0679], ["N", 0.6667, 0.3333, 0.0679], ["N", 0.8333, 0.6667, 0.0679], ["N", 0.8333, 0.1667, 0.0679], ["Ga", 0.0, 0.5, 0.109], ["Ga", 0.1667, 0.8333, 0.109], ["Ga", 0.0, 0.0, 0.109], ["Ga", 0.1667, 0.3333, 0.109], ["Ga", 0.3333, 0.6667, 0.109], ["Ga", 0.3333, 0.1667, 0.109], ["Ga", 0.5, 0.5, 0.109], ["Ga", 0.6667, 0.8333, 0.109], ["Ga", 0.5, 0.0, 0.109], ["Ga", 0.6667, 0.3333, 0.109], ["Ga", 0.8333, 0.6667, 0.109], ["Ga", 0.8333, 0.1667, 0.109], ["N", 0.1667, 0.6667, 0.1224], ["N", 0.3333, 1.0, 0.1224], ["N", 0.1667, 0.1667, 0.1224], ["N", 0.3333, 0.5, 0.1224], ["N", 0.5, 0.8333, 0.1224], ["N", 0.5, 0.3333, 0.1224], ["N", 0.6667, 0.6667, 0.1224], ["N", 0.8333, 1.0, 0.1224], ["N", 0.6667, 0.1667, 0.1224], ["N", 0.8333, 0.5, 0.1224], ["N", 0.0, 0.8333, 0.1224], ["N", 1.0, 0.3333, 0.1224], ["Ga", 0.1667, 0.6667, 0.1635], ["Ga", 0.3333, 1.0, 0.1635], ["Ga", 0.1667, 0.1667, 0.1635], ["Ga", 0.3333, 0.5, 0.1635], ["Ga", 0.5, 0.8333, 0.1635], ["Ga", 0.5, 0.3333, 0.1635], ["Ga", 0.6667, 0.6667, 0.1635], ["Ga", 0.8333, 1.0, 0.1635], ["Ga", 0.6667, 0.1667, 0.1635], ["Ga", 0.8333, 0.5, 0.1635], ["Ga", 0.0, 0.8333, 0.1635], ["Ga", 1.0, 0.3333, 0.1635], ["N", 0.0, 0.5, 0.1769], ["N", 0.1667, 0.8333, 0.1769], ["N", 0.0, 0.0, 0.1769], ["N", 0.1667, 0.3333, 0.1769], ["N", 0.3333, 0.6667, 0.1769], ["N", 0.3333, 0.1667, 0.1769], ["N", 0.5, 0.5, 0.1769], ["N", 0.6667, 0.8333, 0.1769], ["N", 0.5, 0.0, 0.1769], ["N", 0.6667, 0.3333, 0.1769], ["N", 0.8333, 0.6667, 0.1769], ["N", 0.8333, 0.1667, 0.1769], ["Ga", 0.0, 0.5, 0.218], ["Ga", 0.1667, 0.8333, 0.218], ["Ga", 0.0, 0.0, 0.218], ["Ga", 0.1667, 0.3333, 0.218], ["Ga", 0.3333, 0.6667, 0.218], ["Ga", 0.3333, 0.1667, 0.218], ["Ga", 0.5, 0.5, 0.218], ["Ga", 0.6667, 0.8333, 0.218], ["Ga", 0.5, 0.0, 0.218], ["Ga", 0.6667, 0.3333, 0.218], ["Ga", 0.8333, 0.6667, 0.218], ["Ga", 0.8333, 0.1667, 0.218], ["N", 0.1667, 0.6667, 0.2314], ["N", 0.3333, 1.0, 0.2314], ["N", 0.1667, 0.1667, 0.2314], ["N", 0.3333, 0.5, 0.2314], ["N", 0.5, 0.8333, 0.2314], ["N", 0.5, 0.3333, 0.2314], ["N", 0.6667, 0.6667, 0.2314], ["N", 0.8333, 1.0, 0.2314], ["N", 0.6667, 0.1667, 0.2314], ["N", 0.8333, 0.5, 0.2314], ["N", 0.0, 0.8333, 0.2314], ["N", 1.0, 0.3333, 0.2314], ["H", 0.3333, 1.0, 0.2528], ["H", 0.1667, 0.1667, 0.2528], ["H", 0.3333, 0.5, 0.2528], ["H", 0.5, 0.8333, 0.2528], ["H", 0.6667, 0.6667, 0.2528], ["H", 0.6667, 0.1667, 0.2528], ["H", 0.8333, 0.5, 0.2528], ["H", 0.0, 0.8333, 0.2528], ["H", 1.0, 0.3333, 0.2528], ["Hf", 0.0224, 0.3291, 0.6507], ["O", 0.1232, 0.1395, 0.7886], ["Hf", 0.6424, 0.4889, 0.9419], ["O", 0.6577, 0.6409, 0.9157], ["Hf", 0.6343, 0.4951, 0.6508], ["O", 0.2244, 0.205, 0.7151], ["O", 0.7181, 0.4016, 0.6739], ["Hf", 0.752, 0.3646, 0.716], ["O", 0.6838, 0.35, 0.9626], ["O", 0.0528, 0.3062, 0.833], ["O", 0.4984, 0.5116, 0.6239], ["O", 0.5503, 0.069, 0.7568], ["La", 0.2451, 0.727, 0.8699], ["Hf", 0.3, 0.9634, 0.9364], ["La", 0.6537, 0.2969, 0.797], ["Hf", 0.9108, 0.5962, 0.8282], ["Hf", 0.9116, 0.6442, 0.7604], ["O", 0.7649, 0.6857, 0.7431], ["Hf", 0.9908, 0.222, 0.7968], ["O", 0.8152, 0.5034, 0.9171], ["O", 0.0063, 0.4935, 0.6302], ["O", 0.4008, 0.2026, 0.7953], ["O", 0.6869, 0.8907, 0.9123], ["O", 0.8176, 0.6519, 0.6262], ["O", 0.4615, 0.9679, 0.9618], ["O", 0.5738, 0.1652, 0.6944], ["O", 0.8574, 0.2962, 0.6781], ["O", 0.4493, 0.9554, 0.9084], ["O", 0.8149, 0.2262, 0.786], ["O", 0.3037, 0.0148, 0.7092], ["O", 0.1374, 0.83, 0.9623], ["O", 0.5883, 0.7503, 0.8069], ["Hf", 0.7266, 0.9075, 0.8314], ["O", 0.692, 0.4954, 0.8313], ["Hf", 0.9294, 0.2853, 0.8687], ["O", 0.7615, 0.0978, 0.8506], ["O", 0.6378, 0.9514, 0.7216], ["O", 0.9285, 0.5551, 0.7186], ["Hf", 0.3429, 0.0935, 0.8312], ["O", 0.7062, 0.2165, 0.8964], ["Hf", 0.3567, 0.5197, 0.6531], ["O", 0.6423, 0.3339, 0.6254], ["O", 0.0468, 0.8549, 0.759], ["Hf", 0.5688, 0.0415, 0.8715], ["O", 0.8548, 0.9322, 0.6868], ["O", 0.5582, 0.1966, 0.8455], ["O", 0.3515, 0.1375, 0.6572], ["O", 0.9526, 0.9823, 0.9616], ["O", 0.8108, 0.2308, 0.7295], ["O", 0.4949, 0.6847, 0.6738], ["La", 0.1943, 0.492, 0.9282], ["Hf", 0.4802, 0.9968, 0.7175], ["O", 0.345, 0.6788, 0.9606], ["Hf", 0.8439, 0.8379, 0.6514], ["O", 0.2839, 0.3667, 0.904], ["O", 0.5427, 0.4692, 0.7864], ["O", 0.5177, 0.0185, 0.6286], ["Hf", 0.3911, 0.2286, 0.6955], ["Hf", 0.3176, 0.2665, 0.935], ["O", 0.5511, 0.8523, 0.8601], ["O", 0.0405, 0.7201, 0.8563], ["O", 0.6416, 0.8138, 0.964], ["O", 0.182, 0.4811, 0.6754], ["Hf", 0.7376, 0.0622, 0.7577], ["Hf", 0.0066, 0.9283, 0.7978], ["O", 0.7097, 0.7394, 0.8533], ["O", 0.5568, 0.3582, 0.7199], ["O", 0.3383, 0.4284, 0.8191], ["Hf", 0.8119, 0.3126, 0.9348], ["O", 0.6836, 0.8374, 0.6285], ["Hf", 0.9881, 0.6802, 0.9344], ["O", 0.4066, 0.6893, 0.9072], ["Hf", 0.6784, 0.2055, 0.6524], ["Hf", 0.2604, 0.9372, 0.6628], ["O", 0.1366, 0.3593, 0.7715], ["Hf", 0.807, 0.8422, 0.9385], ["La", 0.6565, 0.3927, 0.8762], ["O", 0.0255, 0.2044, 0.6814], ["O", 0.9328, 0.9673, 0.8343], ["La", 0.9651, 0.61, 0.6678], ["O", 0.4427, 0.4104, 0.6732], ["O", 0.1869, 0.3583, 0.6265], ["O", 0.8658, 0.4137, 0.8496], ["O", 0.7314, 0.4368, 0.7566], ["O", 0.9881, 0.5066, 0.9576], ["O", 0.2731, 0.1859, 0.8553], ["O", 0.3341, 0.1303, 0.963], ["Hf", 0.8295, 0.0969, 0.6976], ["O", 0.3854, 0.8683, 0.68], ["O", 0.7626, 0.6541, 0.6746], ["La", 0.0571, 0.9846, 0.8757], ["O", 0.1852, 0.8283, 0.6282], ["O", 0.8238, 1.0, 0.7905], ["O", 0.3711, 0.6817, 0.6269], ["O", 0.4697, 0.4472, 0.9625], ["O", 0.8677, 0.7181, 0.7996], ["O", 0.4652, 0.5225, 0.8637], ["La", 0.1493, 0.3605, 0.7224], ["Hf", 0.2389, 0.3576, 0.8616], ["O", 0.8192, 0.6716, 0.9615], ["O", 0.3775, 0.4441, 0.7458], ["O", 0.0442, 0.1868, 0.8782], ["O", 0.8123, 0.1761, 0.9601], ["O", 0.3747, 0.9504, 0.8518], ["O", 0.189, 0.3167, 0.9588], ["O", 0.9912, 0.9767, 0.6271], ["O", 0.5121, 0.3355, 0.9164], ["O", 0.9702, 0.3584, 0.9091], ["O", 0.92, 0.086, 0.7363], ["Hf", 0.5212, 0.8465, 0.6523], ["O", 0.9458, 0.818, 0.9139], ["Hf", 0.5589, 0.576, 0.8239], ["Hf", 0.5882, 0.5128, 0.7463], ["Hf", 0.3126, 0.3308, 0.7833], ["O", 0.1586, 0.9374, 0.8194], ["O", 0.6802, 0.0274, 0.6675], ["O", 0.2416, 0.0761, 0.9132], ["La", 0.041, 0.9668, 0.7182], ["Hf", 0.5043, 0.837, 0.9383], ["O", 0.1702, 0.7563, 0.9143], ["Hf", 0.5749, 0.7072, 0.8859], ["O", 0.9661, 0.5544, 0.7918], ["O", 0.1655, 0.4871, 0.8719], ["O", 0.0596, 0.8493, 0.6762], ["O", 0.8361, 0.2073, 0.6266]]}, "structure_after_r2scan": {"lattice_angstrom": [[9.567, 5.524, 0.0], [-9.567, 5.524, 0.0], [0.0, 0.0, 47.66]], "sites_fractional": [["Ga", 0.0034, 0.5011, 0.5911], ["Ga", 0.1684, 0.8326, 0.5911], ["Ga", 0.002, 1.0, 0.5898], ["Ga", 0.1732, 0.3401, 0.5879], ["Ga", 0.3386, 0.6727, 0.5889], ["Ga", 0.3363, 0.1698, 0.5832], ["Ga", 0.5029, 0.5079, 0.5859], ["Ga", 0.6734, 0.8374, 0.5899], ["Ga", 0.5055, 0.0065, 0.59], ["Ga", 0.668, 0.3369, 0.5874], ["Ga", 0.8372, 0.6679, 0.5883], ["Ga", 0.8357, 0.1721, 0.5888], ["N", 0.1692, 0.6681, 0.5762], ["N", 0.3357, 0.0017, 0.5762], ["N", 0.1686, 0.1692, 0.5757], ["N", 0.3358, 0.506, 0.574], ["N", 0.5068, 0.8403, 0.576], ["N", 0.5009, 0.3377, 0.5741], ["N", 0.6729, 0.6731, 0.5745], ["N", 0.8373, 0.0053, 0.5759], ["N", 0.6686, 0.1705, 0.5749], ["N", 0.8379, 0.5012, 0.5754], ["N", 0.0051, 0.835, 0.5756], ["N", 0.0044, 0.3367, 0.5754], ["Ga", 0.1665, 0.6663, 0.5351], ["Ga", 0.3334, 0.9981, 0.5343], ["Ga", 0.1651, 0.1667, 0.5339], ["Ga", 0.3331, 0.5012, 0.5337], ["Ga", 0.5015, 0.8343, 0.5349], ["Ga", 0.5012, 0.3348, 0.5331], ["Ga", 0.6685, 0.6688, 0.534], ["Ga", 0.8334, 0.0006, 0.5349], ["Ga", 0.667, 0.1666, 0.5343], ["Ga", 0.8351, 0.5007, 0.5345], ["Ga", 0.001, 0.8334, 0.5348], ["Ga", 0.0001, 0.3343, 0.5346], ["N", 0.0, 0.5, 0.5208], ["N", 0.1667, 0.8333, 0.5208], ["N", 0.0, 0.0, 0.5208], ["N", 0.1667, 0.3333, 0.5208], ["N", 0.3333, 0.6667, 0.5208], ["N", 0.3333, 0.1667, 0.5208], ["N", 0.5, 0.5, 0.5208], ["N", 0.6667, 0.8333, 0.5208], ["N", 0.5, 0.0, 0.5208], ["N", 0.6667, 0.3333, 0.5208], ["N", 0.8333, 0.6667, 0.5208], ["N", 0.8333, 0.1667, 0.5208], ["Ga", 0.0, 0.5, 0.4797], ["Ga", 0.1667, 0.8333, 0.4797], ["Ga", 0.0, 0.0, 0.4797], ["Ga", 0.1667, 0.3333, 0.4797], ["Ga", 0.3333, 0.6667, 0.4797], ["Ga", 0.3333, 0.1667, 0.4797], ["Ga", 0.5, 0.5, 0.4797], ["Ga", 0.6667, 0.8333, 0.4797], ["Ga", 0.5, 0.0, 0.4797], ["Ga", 0.6667, 0.3333, 0.4797], ["Ga", 0.8333, 0.6667, 0.4797], ["Ga", 0.8333, 0.1667, 0.4797], ["N", 0.1667, 0.6667, 0.4663], ["N", 0.3333, 1.0, 0.4663], ["N", 0.1667, 0.1667, 0.4663], ["N", 0.3333, 0.5, 0.4663], ["N", 0.5, 0.8333, 0.4663], ["N", 0.5, 0.3333, 0.4663], ["N", 0.6667, 0.6667, 0.4663], ["N", 0.8333, 1.0, 0.4663], ["N", 0.6667, 0.1667, 0.4663], ["N", 0.8333, 0.5, 0.4663], ["N", 0.0, 0.8333, 0.4663], ["N", 1.0, 0.3333, 0.4663], ["Ga", 0.1667, 0.6667, 0.4252], ["Ga", 0.3333, 1.0, 0.4252], ["Ga", 0.1667, 0.1667, 0.4252], ["Ga", 0.3333, 0.5, 0.4252], ["Ga", 0.5, 0.8333, 0.4252], ["Ga", 0.5, 0.3333, 0.4252], ["Ga", 0.6667, 0.6667, 0.4252], ["Ga", 0.8333, 1.0, 0.4252], ["Ga", 0.6667, 0.1667, 0.4252], ["Ga", 0.8333, 0.5, 0.4252], ["Ga", 0.0, 0.8333, 0.4252], ["Ga", 1.0, 0.3333, 0.4252], ["N", 0.0, 0.5, 0.4118], ["N", 0.1667, 0.8333, 0.4118], ["N", 0.0, 0.0, 0.4118], ["N", 0.1667, 0.3333, 0.4118], ["N", 0.3333, 0.6667, 0.4118], ["N", 0.3333, 0.1667, 0.4118], ["N", 0.5, 0.5, 0.4118], ["N", 0.6667, 0.8333, 0.4118], ["N", 0.5, 0.0, 0.4118], ["N", 0.6667, 0.3333, 0.4118], ["N", 0.8333, 0.6667, 0.4118], ["N", 0.8333, 0.1667, 0.4118], ["Ga", 0.0, 0.5, 0.3707], ["Ga", 0.1667, 0.8333, 0.3707], ["Ga", 0.0, 0.0, 0.3707], ["Ga", 0.1667, 0.3333, 0.3707], ["Ga", 0.3333, 0.6667, 0.3707], ["Ga", 0.3333, 0.1667, 0.3707], ["Ga", 0.5, 0.5, 0.3707], ["Ga", 0.6667, 0.8333, 0.3707], ["Ga", 0.5, 0.0, 0.3707], ["Ga", 0.6667, 0.3333, 0.3707], ["Ga", 0.8333, 0.6667, 0.3707], ["Ga", 0.8333, 0.1667, 0.3707], ["N", 0.1667, 0.6667, 0.3573], ["N", 0.3333, 1.0, 0.3573], ["N", 0.1667, 0.1667, 0.3573], ["N", 0.3333, 0.5, 0.3573], ["N", 0.5, 0.8333, 0.3573], ["N", 0.5, 0.3333, 0.3573], ["N", 0.6667, 0.6667, 0.3573], ["N", 0.8333, 1.0, 0.3573], ["N", 0.6667, 0.1667, 0.3573], ["N", 0.8333, 0.5, 0.3573], ["N", 0.0, 0.8333, 0.3573], ["N", 1.0, 0.3333, 0.3573], ["H", 0.3333, 1.0, 0.3359], ["H", 0.1667, 0.1667, 0.3359], ["H", 0.3333, 0.5, 0.3359], ["H", 0.5, 0.8333, 0.3359], ["H", 0.6667, 0.6667, 0.3359], ["H", 0.6667, 0.1667, 0.3359], ["H", 0.8333, 0.5, 0.3359], ["H", 0.0, 0.8333, 0.3359], ["H", 1.0, 0.3333, 0.3359], ["Ga", 0.9981, 0.4984, 0.9974], ["Ga", 0.161, 0.8308, 0.0011], ["Ga", 0.9949, 0.9985, 0.9991], ["Ga", 0.1675, 0.3272, 0.9973], ["Ga", 0.3329, 0.6664, 0.9994], ["Ga", 0.3323, 0.1592, 0.0011], ["Ga", 0.4916, 0.4917, 0.001], ["Ga", 0.6628, 0.8304, 0.0024], ["Ga", 0.4944, 0.9953, 0.0007], ["Ga", 0.6654, 0.3302, 0.001], ["Ga", 0.8313, 0.6665, 0.0016], ["Ga", 0.829, 0.1634, 0.9981], ["N", 0.1636, 0.6634, 0.0125], ["N", 0.3288, 0.9931, 0.0147], ["N", 0.1649, 0.1623, 0.0128], ["N", 0.3284, 0.497, 0.013], ["N", 0.4966, 0.8309, 0.0144], ["N", 0.4977, 0.3281, 0.0142], ["N", 0.6612, 0.6603, 0.0137], ["N", 0.8296, 0.9999, 0.0138], ["N", 0.6624, 0.1625, 0.0133], ["N", 0.8342, 0.4998, 0.0133], ["N", 0.9958, 0.8329, 0.014], ["N", 0.0005, 0.3317, 0.0111], ["Ga", 0.166, 0.6657, 0.0538], ["Ga", 0.333, 0.9992, 0.055], ["Ga", 0.1662, 0.1664, 0.0539], ["Ga", 0.332, 0.4994, 0.054], ["Ga", 0.4991, 0.833, 0.0548], ["Ga", 0.4999, 0.3325, 0.0547], ["Ga", 0.6658, 0.6655, 0.0547], ["Ga", 0.8334, 0.001, 0.0543], ["Ga", 0.6664, 0.1658, 0.0542], ["Ga", 0.8343, 0.5001, 0.0543], ["Ga", 0.9997, 0.834, 0.0547], ["Ga", 0.0005, 0.3334, 0.053], ["N", 0.0, 0.5, 0.0679], ["N", 0.1667, 0.8333, 0.0679], ["N", 0.0, 0.0, 0.0679], ["N", 0.1667, 0.3333, 0.0679], ["N", 0.3333, 0.6667, 0.0679], ["N", 0.3333, 0.1667, 0.0679], ["N", 0.5, 0.5, 0.0679], ["N", 0.6667, 0.8333, 0.0679], ["N", 0.5, 0.0, 0.0679], ["N", 0.6667, 0.3333, 0.0679], ["N", 0.8333, 0.6667, 0.0679], ["N", 0.8333, 0.1667, 0.0679], ["Ga", 0.0, 0.5, 0.109], ["Ga", 0.1667, 0.8333, 0.109], ["Ga", 0.0, 0.0, 0.109], ["Ga", 0.1667, 0.3333, 0.109], ["Ga", 0.3333, 0.6667, 0.109], ["Ga", 0.3333, 0.1667, 0.109], ["Ga", 0.5, 0.5, 0.109], ["Ga", 0.6667, 0.8333, 0.109], ["Ga", 0.5, 0.0, 0.109], ["Ga", 0.6667, 0.3333, 0.109], ["Ga", 0.8333, 0.6667, 0.109], ["Ga", 0.8333, 0.1667, 0.109], ["N", 0.1667, 0.6667, 0.1224], ["N", 0.3333, 1.0, 0.1224], ["N", 0.1667, 0.1667, 0.1224], ["N", 0.3333, 0.5, 0.1224], ["N", 0.5, 0.8333, 0.1224], ["N", 0.5, 0.3333, 0.1224], ["N", 0.6667, 0.6667, 0.1224], ["N", 0.8333, 1.0, 0.1224], ["N", 0.6667, 0.1667, 0.1224], ["N", 0.8333, 0.5, 0.1224], ["N", 0.0, 0.8333, 0.1224], ["N", 1.0, 0.3333, 0.1224], ["Ga", 0.1667, 0.6667, 0.1635], ["Ga", 0.3333, 1.0, 0.1635], ["Ga", 0.1667, 0.1667, 0.1635], ["Ga", 0.3333, 0.5, 0.1635], ["Ga", 0.5, 0.8333, 0.1635], ["Ga", 0.5, 0.3333, 0.1635], ["Ga", 0.6667, 0.6667, 0.1635], ["Ga", 0.8333, 1.0, 0.1635], ["Ga", 0.6667, 0.1667, 0.1635], ["Ga", 0.8333, 0.5, 0.1635], ["Ga", 0.0, 0.8333, 0.1635], ["Ga", 1.0, 0.3333, 0.1635], ["N", 0.0, 0.5, 0.1769], ["N", 0.1667, 0.8333, 0.1769], ["N", 0.0, 0.0, 0.1769], ["N", 0.1667, 0.3333, 0.1769], ["N", 0.3333, 0.6667, 0.1769], ["N", 0.3333, 0.1667, 0.1769], ["N", 0.5, 0.5, 0.1769], ["N", 0.6667, 0.8333, 0.1769], ["N", 0.5, 0.0, 0.1769], ["N", 0.6667, 0.3333, 0.1769], ["N", 0.8333, 0.6667, 0.1769], ["N", 0.8333, 0.1667, 0.1769], ["Ga", 0.0, 0.5, 0.218], ["Ga", 0.1667, 0.8333, 0.218], ["Ga", 0.0, 0.0, 0.218], ["Ga", 0.1667, 0.3333, 0.218], ["Ga", 0.3333, 0.6667, 0.218], ["Ga", 0.3333, 0.1667, 0.218], ["Ga", 0.5, 0.5, 0.218], ["Ga", 0.6667, 0.8333, 0.218], ["Ga", 0.5, 0.0, 0.218], ["Ga", 0.6667, 0.3333, 0.218], ["Ga", 0.8333, 0.6667, 0.218], ["Ga", 0.8333, 0.1667, 0.218], ["N", 0.1667, 0.6667, 0.2314], ["N", 0.3333, 1.0, 0.2314], ["N", 0.1667, 0.1667, 0.2314], ["N", 0.3333, 0.5, 0.2314], ["N", 0.5, 0.8333, 0.2314], ["N", 0.5, 0.3333, 0.2314], ["N", 0.6667, 0.6667, 0.2314], ["N", 0.8333, 1.0, 0.2314], ["N", 0.6667, 0.1667, 0.2314], ["N", 0.8333, 0.5, 0.2314], ["N", 0.0, 0.8333, 0.2314], ["N", 1.0, 0.3333, 0.2314], ["H", 0.3333, 1.0, 0.2528], ["H", 0.1667, 0.1667, 0.2528], ["H", 0.3333, 0.5, 0.2528], ["H", 0.5, 0.8333, 0.2528], ["H", 0.6667, 0.6667, 0.2528], ["H", 0.6667, 0.1667, 0.2528], ["H", 0.8333, 0.5, 0.2528], ["H", 0.0, 0.8333, 0.2528], ["H", 1.0, 0.3333, 0.2528], ["Hf", 0.0262, 0.3308, 0.6511], ["O", 0.1354, 0.1535, 0.788], ["Hf", 0.6481, 0.4934, 0.9414], ["O", 0.6655, 0.6468, 0.9155], ["Hf", 0.6396, 0.502, 0.6509], ["O", 0.239, 0.2171, 0.7164], ["O", 0.7293, 0.4116, 0.673], ["Hf", 0.7607, 0.3752, 0.7153], ["O", 0.688, 0.3541, 0.9626], ["O", 0.0632, 0.3138, 0.8309], ["O", 0.5033, 0.5183, 0.6238], ["O", 0.5507, 0.0688, 0.7573], ["La", 0.2612, 0.7358, 0.8703], ["Hf", 0.3053, 0.9643, 0.9363], ["La", 0.6667, 0.3131, 0.7961], ["Hf", 0.9233, 0.6063, 0.8281], ["Hf", 0.9245, 0.6572, 0.7602], ["O", 0.7825, 0.7044, 0.7427], ["Hf", 0.0033, 0.2371, 0.7943], ["O", 0.8209, 0.5057, 0.9168], ["O", 0.0071, 0.4933, 0.63], ["O", 0.4149, 0.2193, 0.7945], ["O", 0.6914, 0.8942, 0.9123], ["O", 0.8244, 0.6568, 0.6268], ["O", 0.4634, 0.9659, 0.9622], ["O", 0.5764, 0.1745, 0.6943], ["O", 0.8606, 0.2982, 0.6785], ["O", 0.4529, 0.9527, 0.9088], ["O", 0.8204, 0.2328, 0.7858], ["O", 0.3083, 0.0218, 0.7085], ["O", 0.1415, 0.8313, 0.9624], ["O", 0.598, 0.7631, 0.8074], ["Hf", 0.7387, 0.9189, 0.8318], ["O", 0.7044, 0.5069, 0.831], ["Hf", 0.9471, 0.2951, 0.8672], ["O", 0.7722, 0.1052, 0.8524], ["O", 0.6425, 0.9568, 0.722], ["O", 0.9418, 0.5632, 0.7177], ["Hf", 0.3585, 0.1055, 0.8301], ["O", 0.6946, 0.2172, 0.8983], ["Hf", 0.3602, 0.5249, 0.6525], ["O", 0.6428, 0.3361, 0.6254], ["O", 0.0608, 0.8674, 0.7589], ["Hf", 0.576, 0.0488, 0.8721], ["O", 0.8601, 0.9415, 0.6873], ["O", 0.5733, 0.2013, 0.8433], ["O", 0.3549, 0.1433, 0.6568], ["O", 0.9572, 0.9845, 0.9619], ["O", 0.8041, 0.2334, 0.7298], ["O", 0.4938, 0.688, 0.6743], ["La", 0.1963, 0.4922, 0.9276], ["Hf", 0.4857, 0.003, 0.7173], ["O", 0.3486, 0.6777, 0.9608], ["Hf", 0.8529, 0.8456, 0.6525], ["O", 0.2897, 0.3702, 0.9039], ["O", 0.5571, 0.4877, 0.7853], ["O", 0.5211, 0.0214, 0.6287], ["Hf", 0.4011, 0.2375, 0.6953], ["Hf", 0.3238, 0.269, 0.9344], ["O", 0.5554, 0.8589, 0.8604], ["O", 0.0559, 0.7335, 0.8557], ["O", 0.6479, 0.817, 0.9639], ["O", 0.184, 0.4881, 0.6747], ["Hf", 0.7392, 0.0657, 0.7584], ["Hf", 0.017, 0.9419, 0.7974], ["O", 0.718, 0.7481, 0.8532], ["O", 0.5678, 0.3737, 0.7188], ["O", 0.3515, 0.4405, 0.8184], ["Hf", 0.8132, 0.3132, 0.9343], ["O", 0.689, 0.8429, 0.6294], ["Hf", 0.9933, 0.6836, 0.934], ["O", 0.4117, 0.688, 0.907], ["Hf", 0.6818, 0.21, 0.6526], ["Hf", 0.2639, 0.9447, 0.6632], ["O", 0.1538, 0.3773, 0.7703], ["Hf", 0.8141, 0.8473, 0.9378], ["La", 0.6613, 0.3968, 0.8755], ["O", 0.0328, 0.212, 0.6825], ["O", 0.9407, 0.9671, 0.8347], ["La", 0.9745, 0.6178, 0.667], ["O", 0.4456, 0.4159, 0.6729], ["O", 0.1893, 0.3603, 0.6265], ["O", 0.8779, 0.4252, 0.8502], ["O", 0.7426, 0.4534, 0.7553], ["O", 0.9929, 0.5089, 0.9575], ["O", 0.2976, 0.2008, 0.8551], ["O", 0.34, 0.1329, 0.963], ["Hf", 0.8335, 0.1047, 0.6984], ["O", 0.3886, 0.8741, 0.6801], ["O", 0.762, 0.6602, 0.6751], ["La", 0.0767, 0.9852, 0.8739], ["O", 0.1859, 0.8287, 0.629], ["O", 0.8373, 0.0115, 0.7912], ["O", 0.3744, 0.6868, 0.6269], ["O", 0.4779, 0.4522, 0.9627], ["O", 0.8818, 0.7287, 0.7992], ["O", 0.4779, 0.5268, 0.8636], ["La", 0.169, 0.3784, 0.7213], ["Hf", 0.252, 0.3632, 0.8611], ["O", 0.825, 0.6755, 0.9614], ["O", 0.3934, 0.4628, 0.7448], ["O", 0.0611, 0.1936, 0.8757], ["O", 0.8136, 0.1789, 0.9603], ["O", 0.3764, 0.9646, 0.8549], ["O", 0.1958, 0.3194, 0.9589], ["O", 0.9969, 0.9848, 0.6274], ["O", 0.5175, 0.3418, 0.9161], ["O", 0.97, 0.3494, 0.9086], ["O", 0.9246, 0.0978, 0.7374], ["Hf", 0.5247, 0.8515, 0.6526], ["O", 0.9545, 0.8234, 0.9137], ["Hf", 0.5707, 0.5875, 0.8233], ["Hf", 0.6036, 0.5319, 0.745], ["Hf", 0.3272, 0.346, 0.7822], ["O", 0.1701, 0.9543, 0.8194], ["O", 0.6793, 0.0323, 0.6688], ["O", 0.2491, 0.0788, 0.9131], ["La", 0.0497, 0.9806, 0.7185], ["Hf", 0.5072, 0.8357, 0.9382], ["O", 0.1761, 0.7557, 0.9145], ["Hf", 0.5828, 0.7125, 0.8855], ["O", 0.9723, 0.5593, 0.7914], ["O", 0.1711, 0.4885, 0.8717], ["O", 0.0602, 0.8579, 0.6759], ["O", 0.8388, 0.208, 0.6269]]}, "definitions": "The barrier for holes is the channel's valence edge less the insulator's, and that for electrons is the insulator's conduction edge less the channel's. By our own rule, the glass's valence edge passes over one filled level for every 20 anions, which in oxides usually puts it 0.2 to 0.7 eV under the highest, and with nitrogen can put it further. Its conduction edge passes over up to as many empty levels that are spread over fewer than ten atoms.", "run_times": ["r²SCAN and HSE06 on the channel's crystal (4 atoms): 11 s on 16 vCPUs (Intel Xeon).", "melt, quench and vibrations of the glass with PET-MAD, 6 runs (87 atoms): 775 to 842 s each on 4 vCPUs (Intel Xeon).", "r²SCAN relaxation of the glass in the DFT code, 6 runs (87 atoms): 113 to 552 s each on 16 vCPUs (AMD EPYC, Intel Xeon).", "levels of the glass in the DFT code, once with HSE06 and twice with dielectric-dependent PBE0, 6 runs (87 atoms): 281 to 565 s each on 16 vCPUs (AMD EPYC).", "melt and quench of the insulator on the channel with PET-MAD, 10 runs (293 atoms): 813 to 1,729 s each on 16 vCPUs (AMD EPYC, Intel Xeon).", "r²SCAN relaxation of the stack in the DFT code, 10 runs (383 atoms): 530 to 1,262 s each on 16 vCPUs (AMD EPYC, Intel Xeon)."]}